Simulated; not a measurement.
{"formula": "CsPuTaO6", "space_group": "Imma", "property": "relaxed structure and formation energy", "method": {"name": "r²SCAN+U (U = 1 eV on Pu)", "program": "dft", "known_error": "On 18 oxides and halides of Np and Pu in our tests, each left out of the fit of its elements' energies, it missed measured formation enthalpies by 0.04 eV per atom on average, but, partly against estimated enthalpies, it put some halides 0.05 to 0.27 too low."}, "notes": ["A learned potential took the relaxation's first steps, and DFT finished it. No distortion of lower symmetry was looked for, except any that an order of spins or orbitals brings, so the crystal may be unstable against one.", "The values with spin–orbit coupling rest on a further run, with no atom moved and the spins started along c. All the others leave it out.", "The hull is built from a list of measured and predicted phases of these elements, in the same method. Most of those were relaxed by a learned potential and then loosely by DFT, which in a few left the potential's cell as it was.", "The energies of the metals with a U, and of O₂, F₂ and Cl₂, each have a shift that is fitted to measured formation enthalpies.", "The density takes Pu's mass number as 244.", "A label such as O1 counts that element's sites, in the structure's order.", "The formation energy is relative to bcc Cs, Pu's fitted energy, bcc Ta and O₂'s fitted energy.", "Our list of phases has no other structure of this formula, so none was compared.", "The moments on plutonium are the spins alone, without the orbital moment, which opposes the spin and is usually as large or larger. The real moments on plutonium, and their order, may be quite different, or they may vanish.", "Plutonium has no stable isotope, so this crystal is radioactive.", "Its gap is called direct or indirect in the zone of the magnetic cell, which is twice as large as the crystal's primitive cell and folds its bands.", "The formation energy isn't corrected for spin–orbit coupling.", "In our tests on NpO₂ and PuO₂, the gap in r²SCAN+U was 0.9 to 1.4 eV too narrow (against the measured gaps in McCleskey et al., J. Appl. Phys. 113, 013515, 2013).", "With spin–orbit coupling a gap in r²SCAN+U is usually too narrow, so it needn't be nearer the real one than the gap without.", "r²SCAN+U can choose the wrong magnetic order, or give one to a crystal that really has none."], "caution": "Some of these results are doubtful; see the notes after them.", "values": {"formation_energy_eV_per_atom": -2.781, "energy_above_hull_meV_per_atom": 74, "band_gap_eV": 1.18, "gap_is_direct": true, "least_direct_gap_eV": 1.18, "density_g_per_cm3": 7.04, "volume_Å3_per_atom": 17.13, "magnetic_order": "antiferromagnetic", "kind_of_order_is_decided_in_this_method": true, "net_moment_μB_per_formula_unit": 0.0, "band_gap_with_spin_orbit_eV": 0.8, "dimensions_of_bonding": 3, "is_polar": false, "nearest_neighbours_Å": {"Ta–O": 1.95, "Pu–O": 2.04, "Cs–O": 3.29}, "neighbours": {"Cs": "12 O at 3.29 to 3.75 Å [6 more O at 3.95 to 3.96 Å]", "Pu": "6 O (4 at 2.04 and 2 at 2.10 Å) [PuO₆ octahedron]", "Ta": "6 O (2 at 1.95 and 4 at 1.99 Å) [TaO₆ octahedron]", "O1": "2 Ta at 1.95 Å (144° apart) and 1 Cs at 3.34 Å", "O2": "2 Pu at 2.10 Å (135° apart) and 3 Cs (1 at 3.29 and 2 at 3.74 Å)", "O3": "1 Ta at 1.99 Å, 1 Pu at 2.04 Å and 2 Cs at 3.34 and 3.75 Å"}, "shortest_distances_of_other_pairs_Å": {"Ta–Ta": 3.71, "Pu–Ta": 3.79, "Pu–Pu": 3.88}, "lowest_mixture_of_other_formulas": [{"formula": "Cs3Ta5O14", "space_group": "Pbam", "share_of_atoms": 0.489, "formation_energy_eV_per_atom": -3.08, "structure_is_from": "the Materials Project"}, {"formula": "CsPuO4", "space_group": "P2_1/c", "share_of_atoms": 0.267, "formation_energy_eV_per_atom": -2.352, "structure_is_by_analogy": true}, {"formula": "PuO2", "space_group": "Fm-3m", "share_of_atoms": 0.2, "formation_energy_eV_per_atom": -3.613, "structure_is_from": "the Materials Project"}, {"formula": "O2", "share_of_atoms": 0.044}], "energy_above_that_mixture_meV_per_atom": 74}, "structure": {"cell": {"a": 7.417, "b": 7.751, "c": 10.727}, "sites": [["Cs", "4e", 0, 0.25, 0.6184], ["Pu", "4a", 0, 0, 0], ["Ta", "4c", 0.25, 0.25, 0.25], ["O", "4e", 0, 0.25, 0.3069], ["O", "4e", 0, 0.25, 0.9254], ["O", "16j", 0.1937, 0.066, 0.1263]], "relaxed_in": "r²SCAN+U (U = 1 eV on Pu)", "before_relaxation": {"source": "a calculated one from the Alexandria database", "space_group": "Imma", "cell": {"a": 7.504, "b": 7.825, "c": 10.803}, "sites": [["Cs", "4e", 0, 0.25, 0.6162], ["Pu", "4a", 0, 0, 0], ["Ta", "4c", 0.25, 0.25, 0.25], ["O", "4e", 0, 0.25, 0.3063], ["O", "4e", 0, 0.25, 0.9293], ["O", "16j", 0.1936, 0.0671, 0.1253]]}}, "notes_on_the_results": {"notes": ["Through its 6 O, Pu shares corners with 2 Pu (Pu–O–Pu 135°) and 4 Ta. Through its 6 O, Ta shares corners with 4 Pu and 2 Ta (Ta–O–Ta 144°). That count leaves out Cs.", "Occupations of the f shells' natural orbitals, out of 1 for each spin, with U = 1 eV on Pu: Pu, majority 0.99, 0.98, 0.49, 0.43, 0.32, 0.21, 0.20 and minority 0.27, 0.26, 0.23, 0.15, 0.14, 0.09, 0.00. These 5f orbitals are found without spin–orbit coupling, which would mix them, so the real states are combinations of them.", "The electrons with a U may settle in several states, and this is the lowest that a search found in this cell.", "Its band edges weren't searched for again with spin–orbit coupling, so its gap with that may be too wide.", "A run with spin–orbit coupling can settle in several states, so it was started both afresh and from the saved density of a run without the coupling. A further start, from very small moments on Pu, ended 9 meV per Pu atom below the lower of those, which had a gap of 0.92 eV. So that further start gives the values with the coupling. These starts can't rule out a still lower state. Each run that read the density was on the DFT code, and its time includes a repeat of the run that saved it."]}, "run_times": {"relaxation_and_ground_state": ["The learned potential PET-OMat, first guess at the structure, which DFT may not use (18 atoms): 15 s on 4 vCPUs (AMD EPYC).", "r²SCAN+U single point, 9 runs: from 38 s (18 atoms, 3×3×3 k-mesh, spin-polarised) to 1.7 min (18 atoms, 4×4×4 k-mesh, spin-polarised, light settings) on 4 vCPUs (Intel Xeon), summing to 9.6 min.", "r²SCAN+U single point, 11 runs (spin-polarised): from 22 s (36 atoms, 36 k-points, light settings) to 2.1 min (36 atoms, 64 k-points) on 16 vCPUs (Intel Xeon), summing to 8.5 min.", "r²SCAN+U search for the lowest filling of the orbitals, 2 runs (spin-polarised, light settings): 51 s (36 atoms, 4 k-points) and 91 s (18 atoms, 2×2×2 k-mesh) on 4 vCPUs (Intel Xeon).", "r²SCAN+U relaxation (18 atoms, 4×4×4 k-mesh, spin-polarised, 5 steps): 1.8 min on 16 vCPUs (Intel Xeon).", "r²SCAN+U single point with band energies, 3 runs (36 atoms, spin-polarised): from 45 s (18 k-points, bands at 11 k-points) to 2.4 min (64 k-points, bands at 4 k-points) on 16 vCPUs (Intel Xeon), summing to 4.5 min.", "r²SCAN+U+SOC single point with band energies, 3 runs (36 atoms, 18 k-points, bands at 11 k-points): 5.3 to 46 min each on 16 vCPUs (Intel Xeon), summing to 60 min.", "Together these used 21 vCPU-hours."]}}